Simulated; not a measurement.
{"formula": "Gd2O3", "space_group": "C2/m", "property": "Raman spectrum", "method": {"name": "harmonic modes at Γ, from force constants by displacements in r²SCAN, and Raman tensors by perturbation theory in PBEsol, with Placzek's formula for a powder's areas at 532 nm and 300 K, off resonance", "program": "The DFT code, with our own scripts for the modes, their symmetries and their areas", "known_error": "In our tests on 11 magnets with a gap, ten of them with a U, half of 62 measured Raman lines were met within 1.2%, and nine in ten within 3.8%."}, "notes": ["Strongest means of largest area. Widths aren't calculated, and a narrow line may stand taller.", "At third order the DFT code takes a magnet only in a GGA without a U, whose gap is usually far too narrow, and the response may then be several times too large. So the lines' areas, the permittivity and any longitudinal frequency are unsettled, and nothing that rests on them counts as a value.", "Only a few kinds of bond are examined in naming a mode's motion, so it may also stretch others.", "Scattering by magnons is left out.", "The remaining notes are on the crystal's structure and ground state.", "A real form can lie above another if it is made at high pressure or temperature. DFT can also misrank two forms, as r²SCAN puts rutile above anatase, and hcp Co above bcc.", "The gap in r²SCAN is typically 20 to 30% too narrow, by our tests.", "r²SCAN can choose the wrong magnetic order, or give one to a crystal that really has none."], "caution": "Some of these results are doubtful; see the notes after them.", "structure": {"cell": {"a": 14.123, "b": 3.563, "c": 8.756, "beta": 100.09}, "sites": [["Gd", "4i", 0.1349, 0, 0.4883], ["Gd", "4i", 0.1905, 0, 0.1377], ["Gd", "4i", 0.4669, 0, 0.1871], ["O", "2a", 0, 0, 0], ["O", "4i", 0.0281, 0, 0.6565], ["O", "4i", 0.2954, 0, 0.3754], ["O", "4i", 0.3249, 0, 0.0288], ["O", "4i", 0.3719, 0, 0.7165]], "relaxed_in": "r²SCAN", "starting_structure": "a calculated one from the Materials Project"}, "values": {"lines_allowed_by_symmetry": 21, "strongest_line_cm-1": null, "strongest_line_percent_of_area": null, "strongest_line_efficiency_1e-9_per_cm_per_sr": null, "total_efficiency_1e-9_per_cm_per_sr": null, "lines": [{"frequency_cm-1": 68, "symmetry": "Bg", "area_percent_of_strongest": null, "kinetic_energy_and_motion": "Gd 94%"}, {"frequency_cm-1": 84, "symmetry": "Ag", "area_percent_of_strongest": null, "kinetic_energy_and_motion": "Gd 96%"}, {"frequency_cm-1": 97, "symmetry": "Bg", "area_percent_of_strongest": null, "kinetic_energy_and_motion": "Gd 97%"}, {"frequency_cm-1": 108, "symmetry": "Ag", "area_percent_of_strongest": null, "kinetic_energy_and_motion": "Gd 94%"}, {"frequency_cm-1": 115, "symmetry": "Bg", "area_percent_of_strongest": null, "kinetic_energy_and_motion": "Gd 98%"}, {"frequency_cm-1": 119, "symmetry": "Ag", "area_percent_of_strongest": null, "kinetic_energy_and_motion": "Gd 89%"}, {"frequency_cm-1": 153, "symmetry": "Ag", "area_percent_of_strongest": null, "kinetic_energy_and_motion": "Gd 77%, O 23%"}, {"frequency_cm-1": 173, "symmetry": "Ag", "area_percent_of_strongest": null, "kinetic_energy_and_motion": "Gd 93%"}, {"frequency_cm-1": 217, "symmetry": "Ag", "area_percent_of_strongest": null, "kinetic_energy_and_motion": "Gd 95%"}, {"frequency_cm-1": 251, "symmetry": "Ag", "area_percent_of_strongest": null, "kinetic_energy_and_motion": "O 68%, Gd 32%"}, {"frequency_cm-1": 256, "symmetry": "Ag", "area_percent_of_strongest": null, "kinetic_energy_and_motion": "O 90%; stretches Gd–O"}, {"frequency_cm-1": 289, "symmetry": "Bg", "area_percent_of_strongest": null, "kinetic_energy_and_motion": "O 96%; stretches Gd–O"}, {"frequency_cm-1": 372, "symmetry": "Ag", "area_percent_of_strongest": null, "kinetic_energy_and_motion": "O 97%; stretches Gd–O"}, {"frequency_cm-1": 374, "symmetry": "Bg", "area_percent_of_strongest": null, "kinetic_energy_and_motion": "O 97%; stretches Gd–O"}, {"frequency_cm-1": 403, "symmetry": "Ag", "area_percent_of_strongest": null, "kinetic_energy_and_motion": "O 98%; stretches Gd–O"}, {"frequency_cm-1": 404, "symmetry": "Bg", "area_percent_of_strongest": null, "kinetic_energy_and_motion": "O 97%; stretches Gd–O"}, {"frequency_cm-1": 420, "symmetry": "Bg", "area_percent_of_strongest": null, "kinetic_energy_and_motion": "O 99%; stretches Gd–O"}, {"frequency_cm-1": 436, "symmetry": "Ag", "area_percent_of_strongest": null, "kinetic_energy_and_motion": "O 96%; stretches Gd–O"}, {"frequency_cm-1": 473, "symmetry": "Ag", "area_percent_of_strongest": null, "kinetic_energy_and_motion": "O 99%; stretches Gd–O"}, {"frequency_cm-1": 575, "symmetry": "Ag", "area_percent_of_strongest": null, "kinetic_energy_and_motion": "O 96%; stretches Gd–O"}, {"frequency_cm-1": 588, "symmetry": "Ag", "area_percent_of_strongest": null, "kinetic_energy_and_motion": "O 99%; stretches Gd–O"}], "optical_modes_by_where_symmetry_allows_them": {"Raman": "14Ag + 7Bg", "infrared": "7Au + 14Bu"}, "mean_electronic_permittivity_in_PBEsol": null}, "ground_state": {"method": "r²SCAN", "program": "dft", "energy_above_hull_meV_per_atom": 21, "magnetic_order": "antiferromagnetic"}, "notes_on_the_results": {"notes": ["By the unsettled areas, the line of largest area, at 436 cm⁻¹ and of symmetry Ag, has an efficiency of 88.8 × 10⁻⁹ per cm and steradian, and 12% of the area of all the lines. Together, they have 747 × 10⁻⁹ per cm and steradian.", "The line at 256 cm⁻¹ is 98% as strong as the strongest, so a small error could make them change places.", "In the vibration at 436 cm⁻¹, with the largest move of an atom taken as 0.1 Å, the first-order changes of length include −0.04 to +0.10 Å for Gd–O (2.23 to 2.63 Å long, and changing most at 2.29).", "For the three strongest lines by the unsettled areas, the sites with at least 15% of the kinetic energy are: O5 (45%), O3 (19%), O4 (18%) and O2 (15%) in the Ag line at 436 cm⁻¹; O5 (47%), O4 (22%) and O3 (17%) in the Ag line at 256 cm⁻¹; O2 (62%) and O3 (33%) in the Bg line at 404 cm⁻¹. An element's sites are numbered in the structure's order.", "With a least direct gap of only 3.02 eV in PBEsol, the Raman strengths are rough, and in our test a gap of 1.2 eV gave ZnO the wrong strongest line. They grow fast as a gap narrows, so any error in the gap shows in them, and a laser of 2.33 eV that is near the real gap, or above it, gives other strengths, by resonance.", "A separate calculation of its harmonic spectrum, by frozen waves, found no imaginary mode at its own wavevectors.", "The remaining notes are on the crystal's structure and ground state.", "The crystal lies 21 meV per atom above another structure of this formula, a measured one (COD 4004084) in space group Ia-3."]}, "run_times": {"this_property": ["r²SCAN finite-difference Γ-point phonons with their ground state (30 atoms, 24 k-points, spin-polarised): 12 min on 16 vCPUs (AMD EPYC).", "PBEsol single point (30 atoms, 24 k-points, spin-polarised): 28 s on 4 vCPUs (AMD EPYC).", "PBEsol single point (30 atoms, 108 k-points, spin-polarised): 20 s on 16 vCPUs (AMD EPYC).", "PBEsol DFPT Raman tensors and χ⁽²⁾ with their ground state (30 atoms, 42 k-points, 64-point k-mesh for the field's response in a reduced basis, spin-polarised): 43 min on 32 vCPUs (AMD EPYC).", "PBEsol single point with band energies, 3 runs (30 atoms, 108 k-points, spin-polarised): from 27 s (bands at 15 k-points) to 40 s (bands at 54 k-points) on 16 vCPUs (AMD EPYC), summing to 98 s.", "Together these used 27 vCPU-hours."]}}